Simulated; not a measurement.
{"formula": "Pb5Ge3O11", "space_group": "P3", "property": "the elastic constants, and the bulk, shear and Young's moduli", "method": {"name": "small strains, starting from the crystal as relaxed in vdW-DF3-opt2", "program": "VASP 6.6.1", "run_in": "vdW-DF3-opt2", "as_run": ["VASP strained the relaxed crystal, in vdW-DF3-opt2."], "in_general": "The cell is strained slightly along each independent direction, its atoms are relaxed, and the elastic constants are read from the stresses, in the ground state's own method and magnetic order. The moduli are Hill's means for a dense polycrystal at 0 K. They say how a perfect crystal gives at first, and nothing of when it yields or breaks. Our DFT code, VASP or ABINIT gives the forces and stresses, and our own scripts fit the constants to them. Outside our DFT code they also relax the atoms, and they correct VASP's stress for its cutoff."}, "notes": ["VASP strained the relaxed crystal, in vdW-DF3-opt2."], "values": {"bulk_modulus_in_GPa": 39, "shear_modulus_in_GPa": 23, "Young's_modulus_in_GPa": 57}, "structure": {"cell": {"a": 10.27, "c": 10.737}, "sites": [["Pb", "1a", 0, 0, 0], ["Pb", "1a", 0, 0, 0.3286], ["Pb", "1a", 0, 0, 0.6548], ["Pb", "1b", "1/3", "2/3", 0.325], ["Pb", "1b", "1/3", "2/3", 0.6643], ["Pb", "1b", "1/3", "2/3", 0.9917], ["Pb", "3d", 0.3959, 0.0657, 0.5106], ["Pb", "3d", 0.4093, 0.0813, 0.1478], ["Pb", "3d", 0.4127, 0.3383, 0.8438], ["Ge", "3d", 0.0556, 0.7137, 0.1722], ["Ge", "3d", 0.0498, 0.3251, 0.8333], ["Ge", "3d", 0.0603, 0.7062, 0.4763], ["O", "3d", 0.0211, 0.6164, 0.3224], ["O", "3d", 0.081, 0.8358, 0.8652], ["O", "3d", 0.1507, 0.5242, 0.83], ["O", "3d", 0.1725, 0.4261, 0.1622], ["O", "3d", 0.176, 0.1601, 0.4904], ["O", "3d", 0.1924, 0.145, 0.1645], ["O", "3d", 0.1928, 0.4543, 0.4804], ["O", "3d", 0.2906, 0.0502, 0.6949], ["O", "3d", 0.3567, 0.0964, 0.9463], ["O", "3d", 0.4317, 0.4222, 0.0607], ["O", "3d", 0.4373, 0.4265, 0.5887]], "relaxed_in": "vdW-DF3-opt2", "starting_structure": "a measured one from the Crystallography Open Database"}, "notes_on_the_results": {"notes": ["Elastic constants in GPa (atoms relaxed under strains of about 1%, x along a and y in the plane of a and b): C₁₁ = 67.3, C₁₂ = 25.2, C₁₃ = 18.8, C₃₃ = 91.2, C₄₄ = 19.9, C₁₄ = 0.0, C₁₅ = −1.6.", "A polycrystal, by Hill's mean: bulk modulus 38.9 GPa, shear modulus 22.5 GPa, Young's modulus 56.7 GPa, Poisson's ratio 0.26."]}, "run_times": {"this_calculation": ["The learned potential PET-OMat, finite-difference Hessian to precondition DFT's relaxation, 5 runs (57 atoms): 23 to 83 s each on 4 vCPUs, summing to 5.8 min.", "VASP, vdW-DF3-opt2 relaxation in a fixed cell for the elastic constants, 5 runs (57 atoms, 3×3×3 k-mesh): from 28 min (2 steps) to 3.6 h (9 steps) on 32 vCPUs, summing to 8.0 h.", "Together these used 258 vCPU-hours."]}}